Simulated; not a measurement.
{"formula": "MnSe2O5", "space_group": "Pbcn", "property": "phonon spectrum", "method": {"name": "harmonic phonons by finite displacements in r²SCAN+U", "program": "The DFT code for the forces and phonopy 4.13 for the interpolation, with our own scripts for the force constants and sums", "known_error": "In our tests of r²SCAN on magnetic insulators, mostly with a U, the highest optical frequency at Γ, without any longitudinal shift, was typically 1% from the measured one and at worst 35% (17 crystals), and the entropy, which lacks the spins' part, up to 22% too low (4)."}, "notes": ["The force constants are from frozen waves at 8 distinct wavevectors, on a superlattice that is at least 12 Å across.", "The LO–TO splitting is from Born charges and ε∞ found by perturbation theory with PBEsol+U, on the crystal as relaxed in PBEsol+U, with a U of 3.9 eV on Mn, so the longitudinal modes and the highest frequency are less sure than the rest.", "The sums over the modes are given whether or not the crystal survives to each temperature, and leave out anharmonicity, thermal expansion and the spins' part.", "An instability between the calculated wavevectors could be missed, as could a weak one to a uniform strain.", "The Debye temperature is that of a Debye spectrum with the same mean frequency, and can lie far from the usual one, which rests on the sound waves.", "The dispersion's lines are in the reciprocal axes of the conventional cell, and run from Γ up to the wave that doubles the primitive cell. A point with * is interpolated, which is least sure for the lowest branches, and can make a real mode imaginary. At ζ = 0 the longitudinal modes have their shift for that direction. Only the lowest and the highest modes are listed, and … stands for the rest.", "Wavevectors q are in the reciprocal axes of the conventional cell.", "The remaining notes are on the crystal's structure and ground state.", "In our tests on oxides of divalent Mn or Ni, the gap in r²SCAN with a U was mostly too narrow, by up to 1.8 eV.", "r²SCAN+U can choose the wrong magnetic order, or give one to a crystal that really has none."], "structure": {"cell": {"a": 6.855, "b": 10.656, "c": 6.306}, "sites": [["Mn", "4c", 0, 0.0584, 0.25], ["Se", "8d", 0.1295, 0.3445, 0.0375], ["O", "4c", 0, 0.4288, 0.25], ["O", "8d", 0.1641, 0.0681, 0.546], ["O", "8d", 0.1952, 0.2128, 0.1604]], "relaxed_in": "r²SCAN+U (U = 1.7 eV on Mn)", "starting_structure": "a measured one from the Crystallography Open Database"}, "values": {"has_imaginary_modes": false, "highest_frequency_cm-1": 895, "optical_frequencies_at_gamma_cm-1": [41, 51, 59, 65, 80, 82, 86, 92, 96, 105, 105, 107, 107, 117, 120, 128, 132, 136, 137, 142, 143, 146, 149, 154, 154, 156, 158, 158, 173, 176, 184, 184, 186, 192, 192, 194, 198, 216, 217, 226, 226, 228, 232, 237, 251, 270, 272, 279, 282, 297, 308, 314, 329, 354, 361, 368, 369, 370, 376, 389, 409, 415, 418, 424, 430, 430, 432, 432, 435, 491, 498, 498, 501, 510, 514, 532, 542, 726, 728, 732, 741, 767, 767, 772, 817, 819, 820, 825, 835, 840, 841, 854, 894], "frequencies_at_zone_boundary_cm-1": {"q = (0, 1/2, 0)": [33, 33, 39, 39, 58, 58, 72, 72, 77, 77, 95, 95, 100, 100, 106, 106, 117, 117, 134, 134, 136, 136, 145, 145, 150, 150, 152, 152, 163, 163, 166, 166, 169, 169, 183, 183, 192, 192, 198, 198, 218, 218, 226, 226, 240, 240, 255, 255, 271, 271, 280, 280, 302, 302, 323, 323, 361, 361, 365, 365, 373, 373, 400, 400, 416, 416, 430, 430, 431, 431, 433, 433, 498, 498, 499, 499, 514, 514, 538, 538, 727, 727, 760, 760, 768, 768, 798, 798, 819, 819, 836, 836, 839, 839, 894, 894], "q = (1/2, 1/2, 1/2)": [51, 51, 51, 51, 70, 70, 70, 70, 93, 93, 93, 93, 101, 101, 101, 101, 125, 125, 125, 125, 139, 139, 139, 139, 154, 154, 154, 154, 160, 160, 160, 160, 177, 177, 177, 177, 205, 205, 205, 205, 214, 214, 214, 214, 235, 235, 235, 235, 278, 278, 278, 278, 310, 310, 310, 310, 368, 368, 368, 368, 383, 383, 383, 383, 423, 423, 423, 423, 430, 430, 430, 430, 499, 499, 499, 499, 536, 536, 536, 536, 733, 733, 733, 733, 784, 784, 784, 784, 838, 838, 838, 838, 846, 846, 846, 846], "q = (1/2, 1/2, 0)": [55, 55, 59, 59, 74, 74, 76, 76, 92, 92, 96, 96, 100, 100, 109, 109, 120, 120, 129, 129, 130, 130, 138, 138, 142, 142, 158, 158, 161, 161, 165, 165, 176, 176, 180, 180, 190, 190, 194, 194, 211, 211, 214, 214, 236, 236, 248, 248, 271, 271, 281, 281, 315, 315, 324, 324, 359, 359, 372, 372, 389, 389, 397, 397, 418, 418, 426, 426, 430, 430, 435, 435, 499, 499, 501, 501, 525, 525, 551, 551, 727, 727, 749, 749, 770, 770, 793, 793, 821, 821, 839, 839, 855, 855, 864, 864], "q = (1/2, 0, 0)": [55, 55, 59, 59, 79, 79, 79, 79, 91, 91, 95, 95, 96, 96, 111, 111, 117, 117, 120, 120, 128, 128, 135, 135, 149, 149, 154, 154, 163, 163, 172, 172, 173, 173, 180, 180, 187, 187, 197, 197, 213, 213, 217, 217, 232, 232, 249, 249, 270, 270, 283, 283, 315, 315, 324, 324, 363, 363, 369, 369, 389, 389, 394, 394, 419, 419, 426, 426, 430, 430, 432, 432, 499, 499, 502, 502, 525, 525, 560, 560, 724, 724, 744, 744, 777, 777, 796, 796, 818, 818, 839, 839, 848, 848, 867, 867], "q = (0, 0, 1/2)": [55, 55, 60, 60, 68, 68, 83, 83, 93, 93, 100, 100, 107, 107, 115, 115, 118, 118, 122, 122, 123, 123, 140, 140, 144, 144, 147, 147, 156, 156, 160, 160, 180, 180, 192, 192, 193, 193, 202, 202, 208, 208, 219, 219, 238, 238, 246, 246, 269, 269, 273, 273, 315, 315, 324, 324, 364, 364, 365, 365, 383, 383, 399, 399, 420, 420, 425, 425, 438, 438, 447, 447, 498, 498, 501, 501, 510, 510, 553, 553, 727, 727, 740, 740, 758, 758, 802, 802, 827, 827, 841, 841, 844, 844, 855, 855], "q = (1/2, 0, 1/2)": [55, 55, 55, 55, 72, 72, 72, 72, 88, 88, 88, 88, 104, 104, 104, 104, 121, 121, 121, 121, 136, 136, 136, 136, 153, 153, 153, 153, 166, 166, 166, 166, 179, 179, 179, 179, 197, 197, 197, 197, 223, 223, 223, 223, 232, 232, 232, 232, 278, 278, 278, 278, 310, 310, 310, 310, 368, 368, 368, 368, 383, 383, 383, 383, 424, 424, 424, 424, 428, 428, 428, 428, 499, 499, 499, 499, 538, 538, 538, 538, 730, 730, 730, 730, 786, 786, 786, 786, 837, 837, 837, 837, 846, 846, 846, 846], "q = (0, 1/2, 1/2)": [58, 58, 58, 58, 83, 83, 83, 83, 96, 96, 96, 96, 102, 102, 102, 102, 119, 119, 119, 119, 132, 132, 132, 132, 151, 151, 151, 151, 155, 155, 155, 155, 189, 189, 189, 189, 202, 202, 202, 202, 206, 206, 206, 206, 243, 243, 243, 243, 271, 271, 271, 271, 320, 320, 320, 320, 365, 365, 365, 365, 390, 390, 390, 390, 426, 426, 426, 426, 439, 439, 439, 439, 499, 499, 499, 499, 527, 527, 527, 527, 734, 734, 734, 734, 783, 783, 783, 783, 834, 834, 834, 834, 851, 851, 851, 851]}, "dispersion_cm-1": {"(ζ, 0, 0)": {"ζ = 0": [0, 0, 0, 41, 51, 59, 67, 80, 86, 92, 95, 96, 105, 105, 107, 107, 117, "…", 840, 841, 845, 854, 894], "ζ = 1/4*": [32, 33, 52, 58, 65, 69, 73, 76, 81, 89, 91, 91, 99, 108, 108, "…", 840, 844, 851, 853, 885], "ζ = 1/2": [55, 55, 59, 59, 79, 79, 79, 79, 91, 91, 95, 95, 96, 96, 111, 111, 117, 117, 120, 120, 128, 128, 135, 135, 149, 149, 154, 154, 163, 163, "…", 796, 796, 818, 818, 839, 839, 848, 848, 867, 867]}, "(0, ζ, 0)": {"ζ = 0": [0, 0, 0, 41, 51, 59, 65, 80, 82, 86, 92, 96, 105, 105, 107, 107, 117, "…", 835, 840, 841, 892, 894], "ζ = 1/4*": [18, 20, 39, 41, 48, 59, 61, 79, 81, 89, 92, 92, 99, 103, 104, "…", 836, 839, 841, 893, 894], "ζ = 1/2": [33, 33, 39, 39, 58, 58, 72, 72, 77, 77, 95, 95, 99, 99, 106, 106, 117, 117, 134, 134, 136, 136, 145, 145, 150, 150, 152, 152, 163, 163, "…", 798, 798, 819, 819, 836, 836, 839, 839, 894, 894]}, "(0, 0, ζ)": {"ζ = 0": [0, 0, 0, 41, 51, 59, 65, 80, 82, 86, 92, 96, 105, 105, 107, 107, 117, "…", 839, 840, 841, 854, 894], "ζ = 1/4*": [32, 38, 46, 54, 66, 67, 72, 81, 81, 86, 87, 102, 104, 108, 109, "…", 839, 841, 841, 851, 881], "ζ = 1/2": [55, 55, 60, 60, 68, 68, 83, 83, 93, 93, 100, 100, 107, 107, 115, 115, 118, 118, 122, 122, 123, 123, 140, 140, 144, 144, 147, 147, 156, 156, "…", 802, 802, 827, 827, 841, 841, 844, 844, 855, 855]}}, "density_of_states": {"bin_width_cm-1": 50, "percent_of_modes": [2, 12, 14, 14, 9, 5, 4, 8, 9, 3, 5, 1, 0, 0, 4, 4, 7, 2]}, "mean_frequency_cm-1": 340, "mean_frequency_by_element_cm-1": {"Mn": 184, "Se": 245, "O": 409}, "debye_temperature_of_the_mean_frequency_K": 653, "widest_gap_cm-1": 132, "branch_groups": [{"branches": 52, "range_cm-1": [0, 286], "kinetic_energy_percent": {"O": 45, "Se": 33, "Mn": 22}}, {"branches": 4, "range_cm-1": [297, 330], "kinetic_energy_percent": {"O": 59, "Se": 36}}, {"branches": 16, "range_cm-1": [354, 463], "kinetic_energy_percent": {"O": 85, "Se": 13}}, {"branches": 8, "range_cm-1": [491, 590], "kinetic_energy_percent": {"O": 86, "Se": 13}}, {"branches": 16, "range_cm-1": [722, 895], "kinetic_energy_percent": {"O": 85, "Se": 15}}], "zero_point_energy_meV_per_atom": 63.3, "vibrational_free_energy_meV_per_atom": {"50 K": 63, "100 K": 61, "200 K": 48, "298 K": 28, "600 K": -69, "1000 K": -255}, "vibrational_entropy_J_per_K_mol_atoms": {"50 K": 2.2, "100 K": 7.0, "200 K": 16.0, "298 K": 23.1, "600 K": 38.1, "1000 K": 50.2}, "isochoric_heat_capacity_J_per_K_mol_atoms": {"50 K": 4.4, "100 K": 9.8, "200 K": 16.1, "298 K": 19.4, "600 K": 23.1, "1000 K": 24.2}, "isochoric_specific_heat_at_298_K_J_per_g_K": 0.529, "mean_on_site_force_constant_N_per_m": {"Mn": 131, "Se": 508, "O": 217}, "rms_displacement_along_one_axis_at_298_K_Å": {"Mn": 0.096, "Se": 0.096, "O": 0.123}, "rms_displacement_along_one_axis_at_0_K_Å": {"Mn": 0.046, "Se": 0.041, "O": 0.066}, "rms_displacement_by_axis_at_298_K_Å": {"Mn": {"a": 0.103, "b": 0.092, "c": 0.092}, "Se": {"a": 0.088, "b": 0.093, "c": 0.106}, "O": {"a": 0.123, "b": 0.109, "c": 0.135}}}, "ground_state": {"method": "r²SCAN+U", "program": "dft", "energy_above_hull_meV_per_atom": 0, "magnetic_order": "antiferromagnetic"}, "notes_on_the_results": {"notes": ["The optical frequencies at Γ are without the shift of the longitudinal modes, which takes none above the highest.", "The zone's boundary is listed only where a wave doubles the cell. The softest mode there has 60% of its kinetic energy on Se, 27% on O and 13% on Mn. O moves furthest.", "The forces are those of its calculated antiferromagnetic order at 0 K."]}, "run_times": {"this_property": ["r²SCAN+U single point, 112 runs (spin-polarised): from 45 s (32 atoms, 64 k-points) to 3.0 min (64 atoms, 32 k-points) on 16 vCPUs, summing to 2.9 h.", "PBEsol+U single point (32 atoms, 24 k-points, spin-polarised): 30 s on 4 vCPUs (AMD EPYC).", "PBEsol+U single point (32 atoms, 90 k-points, spin-polarised): 26 s on 16 vCPUs (AMD EPYC).", "PBEsol+U relaxation (32 atoms, 24 k-points, spin-polarised, 7 steps): 22 s on 16 vCPUs (AMD EPYC).", "PBEsol+U single point with band energies, 3 runs (32 atoms, 90 k-points, spin-polarised): from 45 s (bands at 50 k-points) to 61 s (bands at 61 k-points) on 16 vCPUs (AMD EPYC), summing to 2.6 min.", "PBEsol+U DFPT permittivity and Born charges with their ground state (32 atoms, 36 k-points, further k-points of its own for the field's response, spin-polarised): 2.1 min on 16 vCPUs (AMD EPYC).", "phonopy, phonon spectrum and thermal properties from given force constants (32 atoms): 7 s on 4 vCPUs (AMD EPYC).", "phonopy, phonon density of states from given force constants (32 atoms): 3 s on 4 vCPUs (AMD EPYC).", "phonopy, phonon dispersion from given force constants (32 atoms): 1 s on 4 vCPUs (AMD EPYC).", "Together these used 48 vCPU-hours."]}}